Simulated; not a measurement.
{"material": "amorphous SiO₂/largely crystalline HfO₂ with an oxide layer of 75% Ce and 25% Ac", "family": "dipole layers between amorphous silica and largely crystalline hafnia", "design": {"dopant": "Ac", "codopant": "Ce", "share": 75}, "added_cations_1e14_per_cm2": {"Ac": 1.81, "Ce": 5.44}, "method": "Learned potentials made this structure. NEP89 quenched the two films, and PET-MAD relaxed them, and then, with every mass set to 25 u, melted the middle of the stack at 5000 K, held it at 3200 K for 4.5 ps, cooled it to 1400 K in 9 ps and then to 100 K, and relaxed it. r²SCAN at 500 eV (PAW, Γ point, dipole correction) then relaxed it for up to 12 steps, towards 0.12 eV/Å. Atoms tagged 0 stayed where the potentials put them, and those tagged 2 moved as one body. The undoped stacks' and crystalline oxides' values were calculated beforehand in the DFT code, with the same PAW files. A threshold shift is the vacuum step of a blank, which is the same stack with a layer of HfO₂, less this stack's.", "check_against_measurements": "This method missed its check: for six elements, differences between mean shifts were 0.32 V off, where 0.25 was allowed and predicting no change gives 0.44. That supports a large change's direction, and not its size. The other quantities are unchecked. No measured shift was compared for Ac. No measured shift was compared for Ce.", "limits": "There is no silicon channel, gate metal or fixed charge, and the layer was put at the interface by hand. The potentials have no explicit long-range electrostatics. PET-MAD's energies favour large dipoles more than r²SCAN's do, so it probably exaggerates differences between layers. The slab's free faces can set its gap. The melt's height is fixed by an assumed volume for each oxide, which the added thickness mostly repeats.", "note": "This is one small glass. Its step scatters from glass to glass by 0.6 to 1.2 V, depending on the layer, so only the mean of many is a prediction. A state's shares are as the DFT code divides it among the atoms, and another division would give other shares.", "zero_of_the_shifts": "The blank only adds HfO₂ to HfO₂, which should shift nothing, yet its vacuum step lies 0.26 ± 0.05 V from that of the stack with no layer, for an unknown cause. So the zero of these shifts is unsure by about that much, and those from the blank were mostly more negative than the measured ones.", "threshold_shift_of_all_cells_V": {"mean": -0.595, "standard_error": 0.069, "cells": 121, "mean_from_the_stack_with_no_layer": -0.328}, "r2SCAN": {"vacuum_step_hafnia_less_silica_eV": 0.552, "slab_gap_eV": 1.008, "highest_filled_state_shares": {"Si": 0.0, "O": 0.96, "Hf": 0.04, "Ac": 0.0, "Ce": 0.0}, "lowest_empty_state_shares": {"Si": 0.0, "O": 0.04, "Hf": 0.0, "Ac": 0.0, "Ce": 0.96}, "threshold_shift_V": -2.168, "largest_force_left_eV_per_angstrom": 0.111, "dopants": {"Ac": {"effective_coordination_number": 5.65, "oxygen_bond_angstrom": 2.512, "share_of_its_oxygens_on_Si": 0.33, "share_of_its_oxygens_on_Hf": 0.67}, "Ce": {"effective_coordination_number": 4.41, "oxygen_bond_angstrom": 2.202, "share_of_its_oxygens_on_Si": 0.25, "share_of_its_oxygens_on_Hf": 0.71}}, "Si_O_Si_bridges": 43, "oxygens_on_one_Si": 9, "O_O_bonds": 0}, "structure_from_the_learned_potentials": {"cell_angstrom": [10.5, 10.5, 29.0], "elements": "Si O Si O O O O O O Si O O O O Si Si O Si O Si O O O O Si O Si Si O O Si O O Si Si Si O O O Si O Si O O O Si Si Si Si O O O O O O O O O O O Si Si O O Si O O Si O O O O Hf O O O O O O O O O O O Hf Hf Hf O Hf O O O O O Hf Hf O O Hf O Hf O O O Hf O O O O Hf Hf O O Hf O O O O Hf Hf O O Hf Hf O O Hf O O Hf O O O Hf Hf O O O Hf O Hf O Hf O O O Ac O O O O O Ce Ce Ce O O Ce O O Ce O O Ac O O Ce", "tags": "11101010110010101110000110000110000010011010110111100110111000100001110011112122211211121222111221212222121122212221211121121112211112211221222211111111111111111111111", "positions_angstrom": [[6.393, 9.837, 10.535], [0.044, 1.002, 10.148], [2.315, 8.566, 11.481], [9.895, 1.526, 5.955], [5.124, 7.097, 14.138], [2.95, 8.216, 5.233], [1.381, 9.838, 11.694], [3.954, 6.67, 8.658], [6.283, 2.637, 12.284], [0.204, 0.441, 11.691], [7.539, 0.433, 5.187], [5.524, 9.154, 5.158], [1.387, 7.229, 11.484], [8.316, 4.594, 7.599], [8.279, 9.034, 12.47], [4.426, 3.384, 8.481], [3.752, 1.367, 12.177], [7.244, 4.431, 8.808], [2.184, 2.441, 10.117], [0.412, 2.685, 6.498], [1.203, 8.597, 7.144], [1.874, 0.763, 8.123], [1.94, 2.366, 6.082], [7.367, 5.738, 9.779], [8.23, 6.198, 11.098], [10.326, 4.081, 5.933], [7.068, 9.426, 5.628], [8.041, 10.284, 8.228], [0.317, 2.795, 8.127], [5.504, 8.691, 9.817], [3.871, 8.077, 14.245], [9.375, 7.399, 7.179], [2.1, 6.208, 6.728], [9.219, 7.242, 5.561], [4.06, 9.236, 5.888], [2.875, 1.327, 6.933], [9.668, 1.017, 15.28], [3.12, 4.274, 8.153], [8.546, 5.795, 5.236], [6.202, 2.361, 10.735], [6.744, 9.622, 12.113], [1.636, 7.568, 5.955], [8.361, 7.799, 11.388], [5.764, 4.244, 8.128], [7.306, 3.122, 9.814], [3.323, 2.597, 11.269], [8.265, 1.59, 6.064], [4.183, 8.277, 8.949], [0.509, 6.682, 10.253], [4.662, 3.017, 10.129], [7.804, 9.936, 9.749], [0.289, 7.352, 5.028], [3.415, 0.221, 5.889], [10.468, 7.986, 9.455], [9.802, 5.766, 10.83], [9.588, 9.929, 7.892], [0.653, 1.616, 12.688], [5.843, 0.842, 10.303], [9.305, 10.239, 12.098], [7.849, 1.303, 7.642], [10.303, 8.498, 7.942], [2.657, 5.803, 8.202], [1.442, 5.834, 9.256], [7.112, 9.356, 7.26], [8.732, 4.411, 6.055], [4.313, 8.902, 7.439], [8.168, 8.371, 5.027], [1.064, 1.752, 9.154], [6.143, 3.594, 17.727], [3.0, 8.714, 9.99], [4.19, 2.051, 7.578], [7.878, 3.098, 5.562], [9.015, 9.865, 19.614], [6.137, 6.54, 17.954], [0.145, 6.566, 15.662], [1.282, 5.372, 13.848], [0.572, 4.25, 23.972], [2.204, 7.519, 18.57], [4.073, 4.251, 23.972], [0.572, 9.5, 23.973], [9.324, 1.841, 21.963], [0.988, 5.56, 17.68], [4.556, 8.544, 19.376], [7.573, 9.499, 23.972], [7.605, 5.042, 17.534], [2.121, 5.584, 15.866], [8.607, 9.831, 15.803], [4.074, 9.499, 23.972], [5.918, 7.098, 19.88], [5.824, 9.816, 22.153], [5.821, 1.843, 21.963], [9.324, 9.816, 22.152], [9.14, 4.626, 18.885], [0.756, 0.24, 20.317], [2.611, 9.11, 19.774], [2.322, 8.349, 23.543], [4.07, 7.059, 23.91], [0.044, 9.125, 16.243], [9.324, 3.1, 23.545], [3.164, 3.925, 12.142], [4.074, 5.684, 22.442], [7.575, 4.25, 23.973], [7.576, 7.058, 23.913], [4.074, 1.809, 23.919], [2.131, 1.663, 19.565], [2.323, 4.568, 22.154], [5.651, 0.17, 17.731], [7.776, 5.232, 15.485], [9.324, 4.564, 22.15], [5.824, 3.099, 23.546], [9.324, 8.348, 23.544], [7.531, 0.585, 20.293], [0.573, 7.058, 23.917], [4.075, 0.437, 22.447], [2.317, 7.095, 21.959], [1.178, 3.549, 15.99], [0.574, 1.809, 23.918], [3.795, 0.46, 20.323], [4.392, 3.372, 16.694], [0.133, 3.656, 17.854], [2.325, 1.847, 21.964], [8.964, 6.84, 17.81], [9.233, 6.554, 19.855], [2.323, 3.101, 23.547], [1.626, 3.627, 19.444], [0.614, 5.9, 20.352], [2.41, 5.536, 19.32], [5.824, 4.567, 22.154], [5.824, 7.092, 21.961], [0.286, 7.592, 17.487], [0.7, 1.741, 18.063], [3.399, 4.988, 17.497], [4.177, 5.861, 20.27], [7.574, 0.434, 22.445], [0.573, 5.686, 22.443], [8.596, 8.53, 13.963], [7.419, 5.752, 20.348], [7.573, 1.808, 23.915], [0.575, 0.436, 22.446], [10.388, 8.341, 19.381], [7.576, 5.683, 22.443], [9.326, 7.092, 21.961], [5.823, 8.349, 23.543], [2.324, 9.82, 22.155], [3.761, 2.272, 18.331], [4.269, 9.528, 14.926], [5.372, 4.896, 13.411], [8.694, 10.29, 17.766], [7.11, 0.587, 14.853], [2.421, 10.247, 18.242], [5.859, 3.034, 15.004], [3.322, 8.385, 12.72], [9.368, 5.988, 14.172], [5.114, 1.036, 14.104], [5.234, 8.616, 17.035], [3.602, 4.489, 15.018], [9.632, 3.843, 13.846], [1.398, 3.385, 13.723], [7.656, 5.554, 12.44], [2.858, 7.444, 15.38], [5.722, 1.393, 19.298], [6.982, 8.635, 16.248], [8.844, 3.275, 16.885], [1.494, 0.572, 16.178], [7.748, 8.292, 19.881], [3.596, 1.772, 15.445], [8.214, 2.619, 15.015]]}, "structure_after_r2SCAN": {"cell_angstrom": [10.5, 10.5, 29.0], "elements": "Si O Si O O O O O O Si O O O O Si Si O Si O Si O O O O Si O Si Si O O Si O O Si Si Si O O O Si O Si O O O Si Si Si Si O O O O O O O O O O O Si Si O O Si O O Si O O O O Hf O O O O O O O O O O O Hf Hf Hf O Hf O O O O O Hf Hf O O Hf O Hf O O O Hf O O O O Hf Hf O O Hf O O O O Hf Hf O O Hf Hf O O Hf O O Hf O O O Hf Hf O O O Hf O Hf O Hf O O O Ac O O O O O Ce Ce Ce O O Ce O O Ce O O Ac O O Ce", "tags": "11101010110010101110000110000110000010011010110111100110111000100001110011112122211211121222111221212222121122212221211121121112211112211221222211111111111111111111111", "positions_angstrom": [[6.33, 9.906, 10.497], [0.016, 1.002, 10.119], [2.206, 8.537, 11.394], [9.895, 1.526, 5.955], [4.759, 7.337, 14.48], [2.95, 8.216, 5.233], [1.24, 9.768, 11.667], [3.954, 6.67, 8.658], [6.248, 2.707, 12.317], [0.13, 0.438, 11.663], [7.539, 0.433, 5.187], [5.524, 9.154, 5.158], [1.343, 7.162, 11.432], [8.316, 4.594, 7.599], [8.194, 9.07, 12.38], [4.426, 3.384, 8.481], [3.71, 1.285, 11.98], [7.229, 4.487, 8.791], [2.142, 2.498, 10.076], [0.412, 2.685, 6.498], [1.203, 8.597, 7.144], [1.874, 0.763, 8.123], [1.94, 2.366, 6.082], [7.308, 5.888, 9.611], [8.133, 6.281, 10.964], [10.326, 4.081, 5.933], [7.068, 9.426, 5.628], [8.041, 10.284, 8.228], [0.317, 2.795, 8.127], [5.411, 8.772, 9.809], [3.447, 8.221, 14.227], [9.375, 7.399, 7.179], [2.1, 6.208, 6.728], [9.219, 7.242, 5.561], [4.06, 9.236, 5.888], [2.875, 1.327, 6.933], [9.332, 1.06, 15.004], [3.12, 4.274, 8.153], [8.546, 5.795, 5.236], [6.192, 2.451, 10.764], [6.655, 9.609, 12.049], [1.636, 7.568, 5.955], [8.373, 7.853, 11.292], [5.764, 4.244, 8.128], [7.301, 3.243, 9.87], [3.274, 2.6, 11.223], [8.265, 1.59, 6.064], [4.13, 8.287, 8.938], [0.449, 6.637, 10.208], [4.639, 3.066, 10.134], [7.753, 9.932, 9.729], [0.289, 7.352, 5.028], [3.415, 0.221, 5.889], [10.457, 7.98, 9.443], [9.69, 5.756, 10.73], [9.588, 9.929, 7.892], [0.616, 1.579, 12.668], [5.882, 0.942, 10.272], [9.19, 10.312, 12.046], [7.849, 1.303, 7.642], [10.303, 8.498, 7.942], [2.657, 5.803, 8.202], [1.406, 5.806, 9.216], [7.112, 9.356, 7.26], [8.732, 4.411, 6.055], [4.313, 8.902, 7.439], [8.168, 8.371, 5.027], [1.047, 1.75, 9.144], [5.514, 3.606, 17.574], [2.888, 8.706, 9.907], [4.19, 2.051, 7.578], [7.878, 3.098, 5.562], [8.352, 9.926, 19.432], [5.552, 6.514, 17.648], [-0.288, 6.702, 15.499], [0.888, 5.49, 13.703], [-0.209, 4.292, 23.713], [1.54, 7.483, 18.431], [3.292, 4.293, 23.713], [-0.208, 9.542, 23.714], [8.544, 1.883, 21.704], [0.356, 5.559, 17.496], [4.005, 8.558, 19.014], [6.792, 9.541, 23.713], [7.043, 4.989, 17.212], [1.624, 5.735, 15.757], [8.227, 9.937, 15.681], [3.293, 9.541, 23.713], [5.24, 7.026, 19.615], [5.043, 9.859, 21.894], [5.041, 1.886, 21.704], [8.543, 9.858, 21.893], [8.453, 4.518, 18.61], [-0.218, 0.417, 20.056], [2.158, 9.016, 19.586], [1.542, 8.391, 23.284], [3.289, 7.101, 23.651], [-0.457, 9.167, 16.186], [8.543, 3.142, 23.286], [3.106, 3.869, 12.165], [3.293, 5.726, 22.183], [6.794, 4.292, 23.714], [6.795, 7.1, 23.654], [3.294, 1.852, 23.66], [1.34, 1.578, 19.315], [1.542, 4.61, 21.895], [5.069, 0.225, 17.389], [7.187, 5.31, 15.108], [8.543, 4.606, 21.891], [5.043, 3.141, 23.287], [8.543, 8.39, 23.285], [6.742, 0.56, 20.028], [-0.208, 7.1, 23.658], [3.294, 0.479, 22.188], [1.537, 7.137, 21.7], [0.722, 3.705, 15.77], [-0.207, 1.851, 23.659], [3.085, 0.472, 20.076], [3.774, 3.457, 16.555], [-0.474, 3.645, 17.559], [1.544, 1.889, 21.705], [8.354, 6.744, 17.554], [8.474, 6.526, 19.612], [1.542, 3.143, 23.288], [0.935, 3.57, 19.201], [-0.156, 5.887, 20.098], [1.663, 5.483, 19.189], [5.044, 4.609, 21.895], [5.043, 7.134, 21.702], [-0.323, 7.608, 17.401], [0.129, 1.744, 17.663], [2.785, 5.021, 17.392], [3.449, 5.901, 20.036], [6.794, 0.476, 22.186], [-0.208, 5.728, 22.184], [8.431, 8.543, 13.86], [6.684, 5.691, 20.089], [6.793, 1.85, 23.656], [-0.206, 0.478, 22.187], [9.602, 8.336, 19.202], [6.795, 5.725, 22.184], [8.546, 7.134, 21.702], [5.042, 8.391, 23.283], [1.544, 9.862, 21.896], [3.083, 2.212, 18.018], [3.69, 9.723, 14.856], [5.181, 5.143, 13.539], [8.106, 10.453, 17.595], [6.746, 0.626, 14.648], [1.643, 10.169, 18.156], [5.383, 3.032, 14.907], [3.258, 8.374, 12.6], [9.03, 6.011, 14.017], [4.696, 1.17, 14.058], [5.003, 8.609, 16.778], [3.176, 4.697, 14.908], [9.333, 3.864, 13.562], [1.22, 3.482, 13.644], [7.416, 5.666, 12.249], [2.275, 7.607, 15.168], [5.02, 1.423, 19.06], [6.774, 8.577, 16.022], [8.323, 3.419, 16.411], [1.161, 0.46, 15.921], [6.987, 8.259, 19.558], [2.968, 2.011, 15.071], [7.897, 2.569, 14.507]]}, "run_times": ["melt and quench of 2 cells with the learned potential PET-MAD, 64 runs (167 atoms): 2,176 to 5,663 s each on 4 vCPUs (AMD EPYC, Intel Xeon).", "r²SCAN relaxation, 126 runs (167 atoms): 623 to 8,731 s each on 16 vCPUs (AMD EPYC, Intel Xeon).", "HSE06 single point, 4 runs (167 atoms): 1,169 to 1,828 s each on 16 vCPUs (AMD EPYC, Intel Xeon).", "r²SCAN relaxation, with no result as it passed its time limit: 21,604 s on 16 vCPUs (Intel Xeon)."]}